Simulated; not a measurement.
{"step": "Ge• + HF → Ge–F + H", "site": "a dangling bond on Ge, backed by two Si and one Ge", "place": "0.9 Å into the Si₀.₇₅Ge₀.₂₅ from interface 1, relaxed Si₀.₇₅Ge₀.₂₅(001) under SiO₂", "stack": "SiO₂ on relaxed Si₀.₇₅Ge₀.₂₅(001)", "series": ["a molecule that passivates one dangling bond and frees an H atom (at H106, a dangling bond on Ge, backed by two Si and one Ge) in a stack of SiO₂ on relaxed Si₀.₇₅Ge₀.₂₅(001), by the molecule", "the step X• + HF → X–F + H (X is the site's own atom), at the dangling bonds in a stack of SiO₂ on relaxed Si₀.₇₅Ge₀.₂₅(001)", "X• + HF → X–F + H (X is the site's own atom), at the dangling bond that H106 leaves in a stack of SiO₂ on relaxed Si₀.₇₅Ge₀.₂₅(001), and in stacks of the same bonding, by the channel's share of Ge"], "model": "The clean cell has 212 atoms and is 11.0 × 11.0 Å in the plane. It repeats 18 Å of Si₀.₇₅Ge₀.₂₅ and 12 Å of amorphous SiO₂, with no vacuum. In the plane the Si₀.₇₅Ge₀.₂₅ has r²SCAN's lattice constant (a = 5.495 Å). The alloy is ordered, but its atoms that bond to the film's anions are all Si, and those that bear H are Ge. Its band edges are those of a 16-atom cell of another order, which in r²SCAN lay within 0.06 eV (about 10% of the gap) of the mean of six random 64-atom ones. The film is one small, fully bonded network of about 2.3 g/cm³, which stands in for the glass. The channel's atoms with one, two and three bonds to O number 5, 2 and 1 at interface 1, and 4, 3 and 2 at interface 2. The cell has the bonds of a model of SiO₂ on relaxed Si₀.₅Ge₀.₅(001). That is one of 48 networks that were annealed by switching bonds under a model of springs, with four H atoms on chosen sorts of site. The learned potential PET-MAD relaxed the lowest, and r²SCAN chose among eight for a low energy, a clean gap, a small field in the channel and a usual density. The cell was aged until 47 anneals and pushes with PET-MAD proposed nothing that r²SCAN put 0.01 eV lower. r²SCAN then relaxed its atoms and its period. A real interface has many local structures, and this is only one. The alloy's order has two planes of pure Si and two of half Ge in turn, which a trend with depth will follow.", "method": "Plane-wave PAW DFT in our DFT code, with waves that fade out about a cutoff of 510 eV and end at 561, the one k-point (¼, ¼, ¼) and 0.01 eV of Gaussian smearing. A model of springs sketched routes for this step, with its possible partners and the sides from which they meet. A learned potential followed those, and proposed 4 routes. The meta-GGA r²SCAN took a single point at each one's top, and relaxed the ends of each, with all atoms free in a fixed lattice. It ran a climbing-image nudged elastic band of five inner images on 1 of them. The screened hybrid HSE06 then relaxed that route's ends and band again. The values in the double range-separated hybrid HISS and the long-range corrected hybrid LC-ωPBE are single points on HSE06's structures. The values in r²SCAN+rVV10 and the GGA RPBE are single points on r²SCAN's structures. The periodic images of each stage's fitted dipole are removed by this study's own model of layered dielectrics. Every functional's start, top and end were solved with a search for lower electronic states. This is one step at one site of one model, and another mechanism can be lower. The energies have no vibrations, tunnelling or temperature.", "known_errors": "Against 10 measured activation energies of H₂'s reaction with dangling bonds and of the H's loss, with zero-point terms, HSE06 was 0.35 eV off on average (16% of their size). That missed our marks, but beat predicting no change between like cases. The others' mean misses were: HISS 0.36 eV (17%), r²SCAN 0.39 eV (18%). At the Si and Ge of a channel, its barriers counted from H₂ in the gas were on average 0.33 eV too low (21%), and its energies to free an H atom 0.48 eV too high (18%). Some of the measured barriers count from H₂ dissolved in the oxide, which could move that first error by 0.1 eV (6%) either way. Those are all in Si, SiGe, SiC or SiO₂, and no other material's, passivant's or step's energy was checked. In 162 cases drawn at random, a wider search from another seed found a top over 0.1 eV lower in r²SCAN for 11, by up to 1.05 eV (65% of its barrier). In 124 cases, VASP's r²SCAN barrier on the same structures differed by 0.01 eV on average (0.9%). A site alone was relaxed once from the clean stack's structure, with no search for lower forms. ", "notes": ["In HSE06 and r²SCAN the H that is given off ends bonded to Si90, and not as a free atom.", "In r²SCAN another route's end, with the products placed otherwise, lies 0.55 eV under this one's, so the barrier from there is that much higher."], "conventions": "The reaction energy is the end's less the start's. Each is this route's own local minimum, with the reactants or the products side by side, and their lowest form can lie well under it. Atoms keep their numbers in the clean stack, but for added ones and the site's own H, which follow those, and z runs across the layers. Each near atom is given in one periodic image, so a bond may cross the cell's edge. An IAO charge is an atom's charge in our DFT code's intrinsic atomic orbitals.", "bonds_in_HSE06": {"broken": ["F213–H214"], "formed": ["Si90–H214", "Ge102–F213"]}, "barrier_eV": {"HSE06": 1.39, "HISS": 1.56, "LC-ωPBE": 1.64, "r²SCAN": 1.26, "r²SCAN+rVV10": 1.25, "RPBE": 1.25}, "reverse_barrier_eV": {"HSE06": 0.84, "HISS": 0.98, "LC-ωPBE": 1.09, "r²SCAN": 0.86, "r²SCAN+rVV10": 0.85, "RPBE": 0.73}, "reaction_energy_eV": {"HSE06": 0.55, "HISS": 0.58, "LC-ωPBE": 0.55, "r²SCAN": 0.39, "r²SCAN+rVV10": 0.4, "RPBE": 0.51}, "eV over the neutral dangling bond alone and HF in the gas": {"start": {"HSE06": -0.05, "HISS": -0.07, "LC-ωPBE": -0.02, "r²SCAN": -0.21, "r²SCAN+rVV10": -0.36, "RPBE": 0.17}, "top": {"HSE06": 1.34, "HISS": 1.49, "LC-ωPBE": 1.62, "r²SCAN": 1.04, "r²SCAN+rVV10": 0.88, "RPBE": 1.41}, "end": {"HSE06": 0.5, "HISS": 0.51, "LC-ωPBE": 0.53, "r²SCAN": 0.18, "r²SCAN+rVV10": 0.04, "RPBE": 0.68}}, "eV over the neutral passivated site alone and a free H atom": {"start": {"HSE06": -1.16, "HISS": -1.09, "LC-ωPBE": -0.94, "r²SCAN": -1.2, "r²SCAN+rVV10": -1.26, "RPBE": -1.14}, "top": {"HSE06": 0.23, "HISS": 0.47, "LC-ωPBE": 0.7, "r²SCAN": 0.06, "r²SCAN+rVV10": -0.01, "RPBE": 0.11}, "end": {"HSE06": -0.61, "HISS": -0.51, "LC-ωPBE": -0.39, "r²SCAN": -0.8, "r²SCAN+rVV10": -0.86, "RPBE": -0.62}}, "reaction_energy_between_the_separated_parts_eV": {"HSE06": 1.1, "HISS": 1.02, "LC-ωPBE": 0.92, "r²SCAN": 0.98, "r²SCAN+rVV10": 0.9, "RPBE": 1.3}, "agreement_of_the_functionals": {"spread_of_the_barrier": "0.39 eV, or 28% of HSE06's barrier", "all_give_the_reaction_energy_one_sign": true}, "paths": {"HSE06": {"distance_along_it_angstrom": [0.0, 1.91, 3.88, 5.03, 6.42, 7.81, 8.7], "uncorrected_energy_eV": [0.0, 0.09, 0.22, 0.21, 0.61, 1.39, 0.55], "lengths_angstrom": {"Si90–H214": [5.84, 4.69, 4.07, 3.83, 3.05, 2.01, 1.54], "Ge102–F213": [3.6, 3.27, 2.74, 2.65, 2.78, 1.97, 1.76], "F213–H214": [0.93, 0.93, 0.94, 0.94, 0.93, 1.13, 2.19]}}, "r²SCAN": {"distance_along_it_angstrom": [0.0, 1.57, 3.07, 4.1, 5.75, 7.2, 8.12], "uncorrected_energy_eV": [0.0, 0.24, 0.22, 0.2, 0.53, 1.26, 0.39], "lengths_angstrom": {"Si90–H214": [5.83, 4.68, 4.0, 3.86, 3.18, 1.99, 1.54], "Ge102–F213": [3.78, 3.1, 2.69, 2.66, 2.85, 2.0, 1.77], "F213–H214": [0.94, 0.93, 0.94, 0.94, 0.94, 1.14, 2.21]}}}, "hydrogen's_vibrations_in_r²SCAN": {"moving_atoms_with_all_others_held": ["H214"], "harmonic_modes_per_cm": {"start": [474, 658, 3640], "top": ["997i", 650, 705], "end": [520, 567, 1811]}, "zero_point_energy_to_add_eV": {"barrier": {"H": -0.212, "D": -0.15}, "reverse_barrier": {"H": -0.096, "D": -0.068}, "reaction_energy": {"H": -0.116, "D": -0.082}}}, "rates": {"about": "Estimates as (kT/h) exp(−barrier/kT), with any zero-point term above, and with no entropy or tunnelling. They are for atoms that already lie as at that end, so the supply of a reactant isn't in them. A barrier under 0.15 eV has none, nor has a path with no top between its ends, or an end that is held or that lies over a dip. The isotope ratio is from the harmonic partition functions of the modes above. An error of 0.1 eV is a factor of 18 at 125 °C, and of 6 at 400 °C.", "forward at 125 °C": {"log10_per_second": {"HSE06": -2.0, "HISS": -4.1, "LC-ωPBE": -5.2, "r²SCAN": -0.3, "r²SCAN+rVV10": -0.2, "RPBE": -0.2}, "spread_in_decades": 5.0, "rate_over_that_with_D_for_every_moving_H": 6.4}, "forward at 400 °C": {"log10_per_second": {"HSE06": 4.3, "HISS": 3.1, "LC-ωPBE": 2.5, "r²SCAN": 5.3, "r²SCAN+rVV10": 5.4, "RPBE": 5.4}, "spread_in_decades": 2.9, "rate_over_that_with_D_for_every_moving_H": 3.1}, "reverse at 125 °C": {"log10_per_second": {"HSE06": 3.5, "HISS": 1.7, "LC-ωPBE": 0.3, "r²SCAN": 3.2, "r²SCAN+rVV10": 3.4, "RPBE": 4.9}, "spread_in_decades": 4.6, "rate_over_that_with_D_for_every_moving_H": 2.4}, "reverse at 400 °C": {"log10_per_second": {"HSE06": 7.6, "HISS": 6.5, "LC-ωPBE": 5.7, "r²SCAN": 7.4, "r²SCAN+rVV10": 7.5, "RPBE": 8.4}, "spread_in_decades": 2.7, "rate_over_that_with_D_for_every_moving_H": 1.8}}, "electrons_in_HSE06": {"gap of Si₀.₇₅Ge₀.₂₅, eV": 1.01, "start": {"iao_charges": {"F213": -0.51, "H214": 0.46, "Ge102": -0.11}, "hirshfeld_spins": {"Ge102": 0.59}, "localised orbitals over the valence edge of Si₀.₇₅Ge₀.₂₅": [{"eV": 1.02, "spin": "down", "filling": 0.0, "largest_shares": {"Ge102": 0.41, "Si94": 0.07}}]}, "top": {"iao_charges": {"F213": -0.42, "H214": 0.26, "Ge102": 0.23}, "hirshfeld_spins": {"H214": 0.1, "Si90": 0.1, "Ge102": 0.09, "Si97": 0.09}, "localised orbitals over the valence edge of Si₀.₇₅Ge₀.₂₅": [{"eV": 0.89, "spin": "up", "filling": 1.0, "largest_shares": {"H214": 0.15, "Si97": 0.08, "Ge102": 0.07, "Si82": 0.07}}]}, "end": {"iao_charges": {"F213": -0.53, "H214": -0.06, "Ge102": 0.43}, "hirshfeld_spins": {"Si82": 0.19, "Si97": 0.14, "H214": 0.13, "Si90": 0.11}, "localised orbitals over the valence edge of Si₀.₇₅Ge₀.₂₅": [{"eV": -0.05, "spin": "up", "filling": 1.0, "largest_shares": {"Si82": 0.17, "H214": 0.12, "Si97": 0.11, "Si90": 0.09}}, {"eV": 0.9, "spin": "down", "filling": 0.0, "largest_shares": {"Si82": 0.17, "H214": 0.14, "Si97": 0.12, "Si90": 0.08}}]}}, "ends_in_HSE06": {"start": [{"atom": "F213", "bonds_angstrom": {"H214": 0.934}}, {"atom": "H214", "bonds_angstrom": {"F213": 0.934}}, {"atom": "Ge102", "bonds_angstrom": {"Si94": 2.401, "Si105": 2.41, "Ge91": 2.457}, "bond_angles_degrees": [106.4, 107.4, 117.7]}], "end": [{"atom": "F213", "bonds_angstrom": {"Ge102": 1.765}}, {"atom": "H214", "bonds_angstrom": {"Si90": 1.544}}, {"atom": "Ge102", "bonds_angstrom": {"F213": 1.765, "Si105": 2.402, "Si94": 2.408, "Ge91": 2.49}, "bond_angles_degrees": [100.1, 106.6, 107.9, 109.9, 111.2, 120.6]}]}, "near_atoms_in_HSE06_angstrom": {"start": {"H214": [-1.89, -0.61, 3.27], "F213": [-1.56, 0.19, 3.61], "Si90": [1.84, -0.14, -1.2], "Si97": [1.02, -2.15, -0.11], "Ge102": [-2.24, 1.18, 0.22], "O155": [1.3, 0.0, 2.38], "Si81": [0.45, 1.3, -2.51], "O195": [0.84, -2.28, 1.55], "Ge91": [-0.92, 2.76, -1.13], "O158": [-0.08, 2.17, 2.27], "Si133": [1.4, 1.58, 2.44], "Ge89": [-0.91, -2.82, -1.32], "O189": [2.35, 2.12, 1.25], "Si98": [3.23, 1.25, 0.13], "Si117": [1.91, -1.46, 2.46], "Si94": [-3.68, 0.03, -1.31], "O212": [-3.64, -2.0, 1.02], "Si105": [-3.26, 2.43, 2.0], "Si113": [-0.62, 3.62, 2.71], "O178": [-2.27, -2.29, 3.29], "Si141": [-3.16, -3.06, 2.13], "O209": [-2.23, 3.57, 2.52], "O150": [-3.96, 1.76, 3.3], "O143": [-4.45, 3.16, 1.18], "O198": [-0.14, -2.52, 5.03], "Si127": [-1.71, -2.69, 4.79], "O205": [-2.52, -1.86, 5.89], "O174": [-1.06, 2.16, 6.23]}, "top, those over 0.1 Å from the start": {"H214": [0.0, 0.0, 0.0], "F213": [-0.96, 0.0, 0.59], "Si90": [1.68, -0.15, -1.09], "Si97": [1.05, -2.27, -0.07], "Ge102": [-2.36, 1.3, 0.1], "O155": [1.3, -0.05, 2.49], "O158": [-0.12, 2.09, 2.4]}, "end, those over 0.1 Å from the start": {"H214": [0.64, 0.28, -0.05], "F213": [-1.33, -0.15, 0.8], "Si90": [1.72, -0.07, -1.09], "Si97": [1.06, -2.25, -0.08], "O155": [1.3, -0.04, 2.51], "O158": [-0.12, 2.1, 2.35]}}, "run_times": ["r²SCAN relaxation in our DFT code (212 atoms): 55 s on 16 vCPUs (AMD EPYC).", "r²SCAN single point with a search for lower states in our DFT code, 5 runs (211 to 213 atoms): 92 to 543 s each on 16 vCPUs (AMD EPYC, Intel Xeon).", "sketches of the reaction's routes from a model of springs: 4 s on 2 vCPUs (AMD EPYC).", "searches for saddles and their ends with a learned potential, and not DFT (213 atoms): 45 s on one shared H100.", "r²SCAN single point in our DFT code, 4 runs (213 atoms): 66 to 981 s each on 16 vCPUs (Intel Xeon).", "r²SCAN relaxation of a reaction's end in our DFT code, 10 runs (211 to 213 atoms): 92 to 310 s each on 16 vCPUs (AMD EPYC, Intel Xeon).", "r²SCAN elastic band in our DFT code (213 atoms): 2,706 s on 16 vCPUs (AMD EPYC).", "r²SCAN single point with a search for lower states in our DFT code (212 atoms): 13 s on one H100.", "HSE06 relaxation in our DFT code (212 atoms): 258 s on 16 vCPUs (AMD EPYC).", "HSE06 single point with a search for lower states in our DFT code (212 atoms): 30 s on one H200.", "HSE06 relaxation of a reaction's end in our DFT code, 3 runs (211 to 213 atoms): 15 to 20 s each on one H100.", "HSE06 relaxation of a reaction's end in our DFT code (213 atoms): 748 s on 16 vCPUs (Intel Xeon).", "HSE06 elastic band in our DFT code (213 atoms): 269 s on one H100.", "HSE06 single point with a search for lower states in our DFT code, 5 runs (211 to 213 atoms): 30 to 42 s each on one H100.", "HISS single point with a search for lower states in our DFT code, 5 runs (211 to 213 atoms): 45 to 54 s each on one H100.", "HISS single point with a search for lower states in our DFT code (212 atoms): 56 s on one H200.", "RPBE single point with a search for lower states in our DFT code, 5 runs (211 to 213 atoms): 79 to 133 s each on 16 vCPUs (AMD EPYC).", "RPBE single point with a search for lower states in our DFT code (212 atoms): 10 s on one H100.", "r²SCAN+rVV10 single point with a search for lower states in our DFT code, 5 runs (211 to 213 atoms): 133 to 1,270 s each on 16 vCPUs (AMD EPYC, Intel Xeon).", "r²SCAN+rVV10 single point with a search for lower states in our DFT code (212 atoms): 13 s on one H100.", "LC-ωPBE single point with a search for lower states in our DFT code, 6 runs (211 to 213 atoms): 63 to 121 s each on one H100.", "r²SCAN displacements of hydrogen in our DFT code, 3 runs (213 atoms): 337 to 1,153 s each on 16 vCPUs (AMD EPYC, Intel Xeon)."]}